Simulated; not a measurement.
{"title": "First ligand exchange, on amorphous SiO₂ with 4.1 OH per nm²: SiH₃(NMe₂) binds at O–H and loses NMe₂ as HNMe₂", "sort": "first ligand exchange", "process": "Steps of this sort occur in a precursor's half-cycle of atomic layer deposition. These molecules and this surface are one of many combinations that were calculated for comparison, and need not be a working process.", "equation": "O–H* + SiH₃(NMe₂) → O–SiH₃* + HNMe₂", "notation": "A star marks what is bound to the surface. NMe₂ is dimethylamido.", "surface": "amorphous SiO₂ with 4.1 OH per nm²", "molecules": ["SiH₃(NMe₂), (dimethylamino)silane", "HNMe₂, dimethylamine"], "series": [{"series": "on several surfaces: SiH₃(NMe₂) binds at X–H and loses NMe₂ as HNMe₂", "what_changes": "the surface", "here": "amorphous SiO₂ with 4.1 OH per nm²"}, {"series": "on amorphous SiO₂ with 4.1 OH per nm²: SiH₃L binds at O–H and loses L as HL", "what_changes": "the ligand L", "here": "NMe₂"}, {"series": "on amorphous SiO₂ with 4.1 OH per nm²: a precursor of Si binds at O–H and loses NMe₂ as HNMe₂", "what_changes": "the rest of the precursor", "here": "SiH₃(NMe₂)"}, {"series": "on amorphous SiO₂ with 4.1 OH per nm²: SiH₃(NMe₂) binds at O–H and loses L as HL", "what_changes": "which ligand L reacts", "here": "NMe₂"}], "method": {"slab": "The slab was cut from a glass that the learned potential PET-MAD-S 1.6 quenched from the melt, and that r²SCAN+rVV10 relaxed to zero stress. Its lower part is held, and the cut bonds there are capped with H or OH. That potential chose which silanols to condense, and annealed the top, and r²SCAN+rVV10 then chose among several forms. This is one patch of 1.5 nm² of one glass, whose sites differ from each other and from other patches'. It has strained small rings, and hollows about 5 Å deep. For this record DFT relaxed all but the 34 held atoms of the slab's 101 (Si₂₉H₁₂O₆₀), in a periodic cell of 12.05 by 12.04 Å at 91° (1.45 nm²) that is 27.5 Å high.", "dft": "Plane-wave PAW DFT in our DFT code, with a cutoff of 540 eV (around which the plane waves fade out), the Γ point alone, Gaussian smearing of 0.01 eV and a dipole correction. Each gas is one molecule in a box, at the same cutoff. Structures were converged on r²SCAN+rVV10's own forces, to 0.03 eV/Å unless a doubt says otherwise, by our optimiser, in which a learned potential only chooses the next point. Each energy is then a single point with a search for lower electronic states, magnetic ones included. The values in HSE06-D3(BJ), rev-vdW-DF2, RPBE and ωB97M-V are such single points on r²SCAN+rVV10's structures, and not those methods' own minima or saddles. RPBE has no dispersion term, so can put a state that dispersion binds, as it does a large adsorbed molecule, far too high.", "search": "Paths were searched with the potential PET-MAD (PET-MAD-S 1.6, learned from r²SCAN without spin), with D3(BJ) added. From 7 choices of reacting atoms it relaxed 224 poses with the bonds half made, tried to climb from 35 of them to saddles, and drove the bonds from 20 other starts, and found 31 paths, repeats included. The choices were of these sorts: at an OH bonded to one Si, with that group's own hydrogen; at an OH bonded to one Si, whose proton is passed on by an OH bonded to one Si. A second learned potential made 177 further searches for saddles and relaxed 200 poses of the adsorbed gas. 12 of the lowest paths were then tried in DFT. The record gives one that runs downhill from the gas if there is one, and otherwise the lowest, preferring those without side reactions. Each saddle has a negative curvature in DFT, and was followed down on both sides. A lower path, or another reaction altogether, may exist. Any barrier between the gas and the path's start wasn't searched for in DFT.", "clusters": "A value “on a cluster” is the slab's in ωB97M-V, plus the named method's less ωB97M-V's on C2H13NOSi2, which is cut from each structure around the reacting atoms, with H on its 3 cut bonds. A gas is its own cluster. Those runs are our DFT code's, all-electron and scalar-relativistic, with the functionals in x2c-TZVPPall with added diffuse functions, and with no counterpoise correction. CCSD(T) is on restricted Hartree–Fock orbitals, with a frozen core and frozen natural orbitals, in x2c-TZVPPall, and MP2 adds the step to x2c-QZVPPall with diffuse functions, without extrapolating. Whatever the cluster leaves out, such as most of a molecule's binding by dispersion, stays the hybrid's. As a test of the cut, the change from r²SCAN+rVV10 to ωB97M-V in the barrier differs by 0.01 eV between cluster and slab, or 4% of that value.", "zero_point_terms": "They are harmonic, from the vibrations of 16 atoms at and around the reacting bonds, with all the others held. Each is for r²SCAN+rVV10's own states, and needn't suit a method whose value is between others.", "warnings": "The optimiser's points go through the program's interface for dynamics, which can warn of a trajectory's energy whenever the search jumps to an unrelated structure. A real change of electronic state at a given structure shows against its single point, and is then listed as a doubt."}, "known_errors": ["This sort of step missed our check against measurements. Against 4 measured apparent activation energies, of silanes with silica's OH and of water with Al–CH₃, with zero-point terms added, r²SCAN+rVV10 was off by 0.27 eV on average (31% of their mean size), and too low in 2. On the same structures the error was 0.26 eV (30%) in HSE06-D3(BJ), 0.28 eV (33%) in rev-vdW-DF2, 0.48 eV (56%) in RPBE. Of 5 differences over 0.3 eV between those cases, r²SCAN+rVV10 had the right sign in 3, and was off by 0.45 eV (55%) on average. One reference was measured in supercritical CO₂, and one is our slope through two measured rates. No barrier of a metal precursor, or on a nitride, was checked. As a rough test of energies, one molecule's ligand exchanges in r²SCAN+rVV10 released this share of a whole cycle's measured heat, which includes the film's condensation: 72% for Al₂O₃.", "In 97 random steps of this kind, searched with one potential, a second search with twice the tries found a path more than 0.1 eV lower, or one with no barrier, in 16, where barriers averaged 0.9 eV. Three slower ones hadn't ended, and neither search can find a mechanism that wasn't among its routes.", "On our structures, mostly of non-metals, VASP's single points repeated 133 of r²SCAN+rVV10's barriers to 0.008 eV on average (1% of their mean size), and 159 reaction energies to 0.012 eV (1%). A finer k-mesh moved such values by under 0.01 eV on average (under 1%), and by 0.17 eV at most.", "Energies are electronic ones, extrapolated to no smearing, with no zero-point, thermal or entropy terms and no spin–orbit coupling. They hold for this slab and coverage, and the slab's size wasn't varied for this case."], "doubts": ["Some of these results are doubtful; see the notes after them."], "reacting_bonds": {"site_and_mechanism": "at an OH bonded to one Si, with that group's own hydrogen", "bonds_to_form": ["H99–N107", "Si102–O98"], "bonds_to_break": ["O98–H99"], "bonds_free_to_break_or_stay": ["Si102–N107"]}, "outcome": "Three saddles were found on the path. The path's largest rise is from the path's end to the products apart.", "values": [{"quantity": "barrier", "definition": "The energy of saddle 2 less that of the adsorbed complex. It's the path's largest rise from a minimum to a later saddle. The path itself starts 0.03 eV above the latter, and no barrier between those two was calculated.", "eV": {"r²SCAN+rVV10": 0.15, "CCSD(T) on a cluster": 0.14, "HSE06-D3(BJ)": 0.2, "rev-vdW-DF2": 0.14, "RPBE": 0.34, "ωB97M-V": 0.11}, "agreement": "The slab's 4 methods with dispersion span 0.09 eV, or 60% of r²SCAN+rVV10's value.", "zero_point_term_to_add_eV": {"r²SCAN+rVV10": 0.11}}, {"quantity": "saddle's energy from the gas", "definition": "The energy of saddle 2 less that of the reactants apart. It's negative where the saddle lies below the gas's level.", "eV": {"r²SCAN+rVV10": -0.79, "CCSD(T) on a cluster": -0.78, "HSE06-D3(BJ)": -0.82, "rev-vdW-DF2": -0.82, "RPBE": 0.21, "ωB97M-V": -0.79}, "agreement": "The slab's 4 methods with dispersion agree on the sign, and span 0.03 eV, or 4% of r²SCAN+rVV10's value. RPBE, without dispersion, has the opposite sign to r²SCAN+rVV10.", "zero_point_term_to_add_eV": {"r²SCAN+rVV10": 0.13}}, {"quantity": "reverse barrier", "definition": "The energy of saddle 2 less that of the path's end. It's the largest such rise on the way back from the path's end.", "eV": {"r²SCAN+rVV10": 0.5, "CCSD(T) on a cluster": 0.53, "HSE06-D3(BJ)": 0.48, "rev-vdW-DF2": 0.37, "RPBE": 0.68, "ωB97M-V": 0.53}, "agreement": "The slab's 4 methods with dispersion span 0.16 eV, or 32% of r²SCAN+rVV10's value.", "zero_point_term_to_add_eV": {"r²SCAN+rVV10": 0.02}}, {"quantity": "largest rise", "definition": "Each method's own largest rise from one state to a later one, between the reactants and the products, among the states that it calculated. In r²SCAN+rVV10 it's from the path's end to the products apart.", "eV": {"r²SCAN+rVV10": 0.67, "CCSD(T) on a cluster": 0.65, "HSE06-D3(BJ)": 0.67, "rev-vdW-DF2": 0.61, "RPBE": 0.34, "ωB97M-V": 0.68}, "agreement": "The slab's 4 methods with dispersion span 0.07 eV, or 10% of r²SCAN+rVV10's value.", "zero_point_term_to_add_eV": {"r²SCAN+rVV10": -0.09}}, {"quantity": "adsorption energy", "definition": "The energy of the adsorbed complex less that of the reactants apart. It's negative where the gas binds, before it reacts. Only places near the reacting sites were searched.", "eV": {"r²SCAN+rVV10": -0.94, "CCSD(T) on a cluster": -0.93, "HSE06-D3(BJ)": -1.02, "rev-vdW-DF2": -0.96, "RPBE": -0.13, "ωB97M-V": -0.9}, "agreement": "The slab's 4 methods with dispersion agree on the sign, and span 0.12 eV, or 13% of r²SCAN+rVV10's value. RPBE, without dispersion, has the same sign as r²SCAN+rVV10.", "zero_point_term_to_add_eV": {"r²SCAN+rVV10": 0.02}}, {"quantity": "reaction energy", "definition": "The energy of the products apart less that of the reactants apart. It's negative where the step releases energy. The surface after was relaxed from this path's end, and may not be in its lowest form.", "eV": {"r²SCAN+rVV10": -0.62, "CCSD(T) on a cluster": -0.66, "HSE06-D3(BJ)": -0.63, "rev-vdW-DF2": -0.58, "RPBE": -0.55, "ωB97M-V": -0.64}, "agreement": "The slab's 4 methods with dispersion agree on the sign, and span 0.06 eV, or 10% of r²SCAN+rVV10's value. RPBE, without dispersion, has the same sign as r²SCAN+rVV10.", "zero_point_term_to_add_eV": {"r²SCAN+rVV10": 0.02}}, {"quantity": "reaction energy to the lowest product found", "definition": "The same equation's energy, to the lowest product of a separate search over sites and conformers, which a learned potential proposed and DFT relaxed. No path to that product was calculated. This case's series take this value. Its route or site, before it relaxed: at an OH bonded to one Si, with that group's own hydrogen. In it O92 is bonded to Si71 and Si102; Si102 is bonded to H105, H104, H103 and O92.", "eV": {"r²SCAN+rVV10": -0.72, "HSE06-D3(BJ)": -0.78, "rev-vdW-DF2": -0.69, "RPBE": -0.52, "ωB97M-V": -0.73}, "agreement": "The slab's 4 methods with dispersion agree on the sign, and span 0.09 eV, or 13% of r²SCAN+rVV10's value. RPBE, without dispersion, has the same sign as r²SCAN+rVV10."}, {"quantity": "reaction energy before anything leaves", "definition": "The energy of the path's end less that of the reactants apart.", "eV": {"r²SCAN+rVV10": -1.29, "CCSD(T) on a cluster": -1.32, "HSE06-D3(BJ)": -1.3, "rev-vdW-DF2": -1.19, "RPBE": -0.47, "ωB97M-V": -1.32}, "agreement": "The slab's 4 methods with dispersion agree on the sign, and span 0.13 eV, or 10% of r²SCAN+rVV10's value. RPBE, without dispersion, has the same sign as r²SCAN+rVV10.", "zero_point_term_to_add_eV": {"r²SCAN+rVV10": 0.11}}, {"quantity": "desorption energy of what leaves", "definition": "The energy of the products apart less that of the path's end. It includes the surface's relaxation afterwards, and no barrier to it was searched for.", "eV": {"r²SCAN+rVV10": 0.67, "CCSD(T) on a cluster": 0.65, "HSE06-D3(BJ)": 0.67, "rev-vdW-DF2": 0.61, "RPBE": -0.08, "ωB97M-V": 0.68}, "agreement": "The slab's 4 methods with dispersion agree on the sign, and span 0.07 eV, or 10% of r²SCAN+rVV10's value. RPBE, without dispersion, has the opposite sign to r²SCAN+rVV10.", "zero_point_term_to_add_eV": {"r²SCAN+rVV10": -0.09}}], "rate_constants": {"about": "log₁₀ of rates in s⁻¹ over one saddle at one site, by harmonic transition-state theory. Each takes its method's energies, and r²SCAN+rVV10's quantum vibrations of the atoms that the zero-point terms cover, with those under 50 cm⁻¹ raised to that. The spread is that of the methods with dispersion. It isn't the whole error, since tunnelling, other paths, anharmonic motion and the other atoms' entropy are left out. None is given where a barrier is too low for the theory, or from a molecule that the method binds by under 3kT. They haven't been checked against measurements, and aren't rates of growth or etching.", "tables": [{"of": "From the gas over saddle 2. It's for a free site and an ideal gas at 1 Torr, and holds while adsorbed molecules mostly desorb again. None is given where they would mostly fill the site. The products lie above this saddle, so the whole step can be far slower.", "rates": [{"celsius": 400, "log10_per_second": {"r²SCAN+rVV10": 4.6, "CCSD(T) on a cluster": 4.5, "HSE06-D3(BJ)": null, "rev-vdW-DF2": null, "RPBE": -3.0, "ωB97M-V": 4.6}}]}, {"of": "From the adsorbed complex over saddle 2. The molecule can desorb instead, so this doesn't rank gases by how readily they react. The products lie above this saddle, so the whole step can be far slower.", "rates": [{"celsius": 100, "log10_per_second": {"r²SCAN+rVV10": 8.5, "CCSD(T) on a cluster": 8.6, "HSE06-D3(BJ)": 7.8, "rev-vdW-DF2": 8.7, "RPBE": 5.8, "ωB97M-V": 9.0}, "spread_in_decades": 1.2}, {"celsius": 200, "log10_per_second": {"r²SCAN+rVV10": 9.2, "CCSD(T) on a cluster": 9.3, "HSE06-D3(BJ)": 8.7, "rev-vdW-DF2": 9.3, "RPBE": null, "ωB97M-V": 9.6}, "spread_in_decades": 0.9}, {"celsius": 300, "log10_per_second": {"r²SCAN+rVV10": 9.7, "CCSD(T) on a cluster": 9.7, "HSE06-D3(BJ)": 9.2, "rev-vdW-DF2": 9.8, "RPBE": null, "ωB97M-V": 10.0}, "spread_in_decades": 0.8}, {"celsius": 400, "log10_per_second": {"r²SCAN+rVV10": 10.0, "CCSD(T) on a cluster": 10.0, "HSE06-D3(BJ)": 9.6, "rev-vdW-DF2": 10.1, "RPBE": null, "ωB97M-V": 10.2}, "spread_in_decades": 0.6}]}, {"of": "Backwards from the path's end over saddle 2. The molecule can desorb instead, so this doesn't rank gases by how readily they react.", "rates": [{"celsius": 100, "log10_per_second": {"r²SCAN+rVV10": 4.9, "CCSD(T) on a cluster": 4.4, "HSE06-D3(BJ)": 5.1, "rev-vdW-DF2": 6.7, "RPBE": null, "ωB97M-V": 4.5}, "spread_in_decades": 2.3}, {"celsius": 200, "log10_per_second": {"r²SCAN+rVV10": 6.4, "CCSD(T) on a cluster": 6.0, "HSE06-D3(BJ)": 6.5, "rev-vdW-DF2": 7.8, "RPBE": null, "ωB97M-V": 6.1}, "spread_in_decades": 1.8}, {"celsius": 300, "log10_per_second": {"r²SCAN+rVV10": 7.3, "CCSD(T) on a cluster": 7.0, "HSE06-D3(BJ)": 7.5, "rev-vdW-DF2": 8.5, "RPBE": null, "ωB97M-V": 7.1}, "spread_in_decades": 1.5}, {"celsius": 400, "log10_per_second": {"r²SCAN+rVV10": 8.0, "CCSD(T) on a cluster": 7.7, "HSE06-D3(BJ)": 8.1, "rev-vdW-DF2": 9.0, "RPBE": null, "ωB97M-V": 7.8}, "spread_in_decades": 1.3}]}]}, "notes": ["The first path began above the adsorbed complex, and had its top at -0.69 eV from the reactants apart in r²SCAN+rVV10. So the potential also drove the step's bonds from that complex, and DFT tried the lowest of those paths. This record gives the second path. The first's last energy is -0.58 eV."], "states": {"about": "All of these are r²SCAN+rVV10's, unless a key names another method. An atom's number is its place in the cell, and a bonded neighbour is any atom within about 1.3 times the sum of the covalent radii, which at a saddle can be a mere contact. Energies count from the surface before the step, with any arriving gas far away. An imaginary wavenumber is from DFT's curvature along a direction that the optimiser's model gave, so its size is a lower limit. Stiff vibrations are the harmonic ones above 1300 cm⁻¹, of the atoms around the reacting bonds alone. A slab's gap and edges are those of the whole thin slab at its k-points, surface states and underside included, so they aren't the material's own. Where a molecule has no bound empty level, its LUMO is a state of its box. The dipole is the whole cell's, and is positive where its positive end is on top.", "in_order": [{"state": "the surface before the step", "is": "a minimum", "lengths_Å": {"O98–H99": 0.98}, "stiff_vibrations_per_cm": [3478], "bonded_neighbours_Å": {"O98": "H99 0.98, Si74 1.59", "H99": "O98 0.98"}, "bader_charges_e": {"O98": -1.49, "H99": 0.66}, "gap_eV": {"r²SCAN+rVV10": 6.22, "HSE06-D3(BJ)": 7.34}, "band_edges_from_the_vacuum_eV": {"r²SCAN+rVV10": {"highest_filled": -8.15, "lowest_empty": -1.93}, "HSE06-D3(BJ)": {"highest_filled": -9.09, "lowest_empty": -1.75}}, "dipole_e_Å": -0.49}, {"state": "the arriving gas", "is": "a molecule of SiC₂H₉N", "lengths_Å": {"Si102–N107": 1.72}, "bonded_neighbours_Å": {"Si102": "H103 1.48, H104 1.48, H105 1.50, N107 1.72", "N107": "C108 1.45, C106 1.45, Si102 1.72"}, "bader_charges_e": {"Si102": 2.9, "N107": -1.54}, "homo_lumo_gap_eV": {"r²SCAN+rVV10": 5.14, "HSE06-D3(BJ)": 5.51}}, {"state": "the adsorbed complex", "is": "a minimum off the path, the lowest that was found with the gas whole, which may lie at another site", "energy_eV": -0.94, "lengths_Å": {"Si102–N107": 1.76, "N107–H99": 1.58, "Si102–H99": 2.73}, "bonded_neighbours_Å": {"H99": "O98 1.05", "Si102": "H105 1.48, H104 1.48, H103 1.49, N107 1.76", "N107": "C108 1.47, C106 1.48, Si102 1.76"}, "bader_charges_e": {"H99": 0.61, "Si102": 2.88, "N107": -1.49, "sum over the atoms from the gas": 0.12}, "gap_eV": {"r²SCAN+rVV10": 4.93, "HSE06-D3(BJ)": 5.83}, "dipole_e_Å": -0.42}, {"state": "the path's start", "is": "a minimum", "energy_eV": -0.91, "lengths_Å": {"H99–N107": 1.58, "Si102–O98": 3.56, "O98–H99": 1.05, "Si102–N107": 1.76}}, {"state": "saddle 1", "is": "a saddle", "energy_eV": -0.88, "lengths_Å": {"H99–N107": 1.29, "Si102–O98": 3.49, "O98–H99": 1.22, "Si102–N107": 1.79}, "angles_deg": {"O98–H99–N107": 178, "Si102–N107–H99": 107, "H99–O98–Si102": 29, "N107–Si102–O98": 44}, "imaginary_wavenumber_per_cm": 596, "bonded_neighbours_Å": {"O98": "H99 1.22, Si74 1.59", "H99": "O98 1.22, N107 1.29", "Si102": "H105 1.48, H104 1.48, H103 1.48, N107 1.79", "N107": "H99 1.29, C106 1.48, C108 1.49, Si102 1.79"}, "bader_charges_e": {"O98": -1.51, "H99": 0.57, "Si102": 2.87, "N107": -1.46}, "gap_eV": {"r²SCAN+rVV10": 5.51, "HSE06-D3(BJ)": 6.46}, "dipole_e_Å": -0.34}, {"state": "intermediate 1", "is": "a minimum", "energy_eV": -0.9, "lengths_Å": {"H99–N107": 1.11, "Si102–O98": 3.56, "O98–H99": 1.5, "Si102–N107": 1.82}}, {"state": "saddle 2", "is": "a saddle", "energy_eV": -0.79, "lengths_Å": {"H99–N107": 1.03, "Si102–O98": 2.79, "O98–H99": 1.93, "Si102–N107": 1.85}, "angles_deg": {"O98–H99–N107": 133, "Si102–N107–H99": 101, "H99–O98–Si102": 54, "N107–Si102–O98": 69}, "imaginary_wavenumber_per_cm": 57, "bonded_neighbours_Å": {"O98": "Si74 1.57", "H99": "N107 1.03", "Si102": "H104 1.47, H105 1.47, H103 1.48, N107 1.85", "N107": "H99 1.03, C108 1.49, C106 1.49, Si102 1.85"}, "bader_charges_e": {"O98": -1.56, "H99": 0.47, "Si102": 2.87, "N107": -1.37}, "gap_eV": {"r²SCAN+rVV10": 5.46, "HSE06-D3(BJ)": 6.54}, "dipole_e_Å": -0.38}, {"state": "intermediate 2", "is": "a minimum", "energy_eV": -0.95, "lengths_Å": {"H99–N107": 1.02, "Si102–O98": 1.88, "O98–H99": 2.3, "Si102–N107": 1.96}, "bonded_neighbours_Å": {"O98": "Si74 1.59, Si102 1.88", "H99": "N107 1.02", "Si102": "H105 1.48, H104 1.49, H103 1.52, O98 1.88, N107 1.96", "N107": "H99 1.02, C108 1.49, C106 1.49, Si102 1.96"}, "bader_charges_e": {"O98": -1.64, "H99": 0.41, "Si102": 2.95, "N107": -1.25}, "gap_eV": {"r²SCAN+rVV10": 4.6, "HSE06-D3(BJ)": 5.43}, "dipole_e_Å": -0.75}, {"state": "saddle 3", "is": "a saddle", "energy_eV": -0.94, "lengths_Å": {"H99–N107": 1.02, "Si102–O98": 1.83, "O98–H99": 2.31, "Si102–N107": 2.01}, "angles_deg": {"O98–H99–N107": 91, "Si102–N107–H99": 109, "H99–O98–Si102": 74, "N107–Si102–O98": 83}, "imaginary_wavenumber_per_cm": 134, "bonded_neighbours_Å": {"O98": "Si74 1.59, Si102 1.83", "H99": "N107 1.02", "Si102": "H105 1.48, H104 1.49, H103 1.52, O98 1.83, N107 2.01", "N107": "H99 1.02, C108 1.48, C106 1.48, Si102 2.01"}, "bader_charges_e": {"O98": -1.65, "H99": 0.4, "Si102": 2.94, "N107": -1.22}, "gap_eV": {"r²SCAN+rVV10": 4.6, "HSE06-D3(BJ)": 5.42}, "dipole_e_Å": -0.76}, {"state": "the path's end", "is": "a minimum", "energy_eV": -1.29, "lengths_Å": {"H99–N107": 1.02, "Si102–O98": 1.69, "O98–H99": 3.06, "Si102–N107": 2.52}, "bonded_neighbours_Å": {"O98": "Si74 1.61, Si102 1.69", "H99": "N107 1.02", "Si102": "H105 1.48, H103 1.48, H104 1.50, O98 1.69", "N107": "H99 1.02, C108 1.46, C106 1.46"}, "bader_charges_e": {"O98": -1.67, "H99": 0.38, "Si102": 2.94, "N107": -1.08}, "gap_eV": {"r²SCAN+rVV10": 4.36, "HSE06-D3(BJ)": 5.25}, "dipole_e_Å": -0.53}, {"state": "the surface after the step", "is": "a minimum", "lengths_Å": {"Si102–O98": 1.66}, "stiff_vibrations_per_cm": [2243, 2256, 2263], "bonded_neighbours_Å": {"O98": "Si74 1.62, Si102 1.66", "Si102": "H105 1.48, H103 1.48, H104 1.48, O98 1.66"}, "bader_charges_e": {"O98": -1.68, "Si102": 2.94}, "gap_eV": {"r²SCAN+rVV10": 6.21, "HSE06-D3(BJ)": 7.35}, "band_edges_from_the_vacuum_eV": {"r²SCAN+rVV10": {"highest_filled": -8.01, "lowest_empty": -1.8}, "HSE06-D3(BJ)": {"highest_filled": -8.94, "lowest_empty": -1.59}}, "dipole_e_Å": -0.39}, {"state": "the leaving gas", "is": "a molecule of C₂H₇N", "lengths_Å": {"H99–N107": 1.01}, "bonded_neighbours_Å": {"H99": "N107 1.01", "N107": "H99 1.01, C108 1.45, C106 1.45"}, "bader_charges_e": {"H99": 0.34, "N107": -1.03}, "homo_lumo_gap_eV": {"r²SCAN+rVV10": 5.15, "HSE06-D3(BJ)": 5.61}}]}, "structures": {"about": "Positions in Å of the reacting groups and the atoms that hold them, with the vacuum along +z. The slab is periodic in its plane, so two bonded atoms may be printed a cell apart. The minima and saddles are r²SCAN+rVV10's.", "the path's start": "Si74 7.35 1.91 14.85; O98 7.08 2.93 16.06; H99 6.09 3.29 16.06; Si102 4.26 4.55 17.52; H103 2.93 5.22 17.51; H104 4.26 3.43 18.48; H105 5.32 5.53 17.83; C106 3.74 2.78 15.52; N107 4.63 3.88 15.93; C108 4.70 4.91 14.88; H109 2.71 3.13 15.38; H110 4.09 2.36 14.57; H111 3.76 1.99 16.27; H112 5.14 4.48 13.97; H113 5.32 5.74 15.20; H114 3.70 5.30 14.63", "saddle 1": "Si74 7.33 1.95 14.86; O98 7.04 3.00 16.02; H99 5.91 3.47 15.94; Si102 4.36 4.78 17.37; H103 3.04 5.45 17.23; H104 4.31 3.72 18.39; H105 5.44 5.75 17.61; C106 3.81 2.87 15.49; N107 4.73 3.98 15.81; C108 4.77 4.96 14.69; H109 2.78 3.23 15.39; H110 4.11 2.41 14.55; H111 3.85 2.11 16.27; H112 5.19 4.47 13.81; H113 5.40 5.80 14.96; H114 3.76 5.32 14.47", "saddle 2": "Si74 7.38 1.93 14.89; O98 7.21 3.01 16.02; H99 5.76 3.84 15.06; Si102 4.98 4.21 17.18; H103 3.69 4.84 17.55; H104 5.04 2.84 17.71; H105 6.11 5.10 17.47; C106 3.87 3.06 14.90; N107 4.81 4.12 15.34; C108 4.47 5.44 14.73; H109 2.86 3.31 15.24; H110 3.88 3.00 13.82; H111 4.18 2.10 15.33; H112 4.48 5.33 13.64; H113 5.20 6.18 15.04; H114 3.47 5.73 15.04", "saddle 3": "Si74 7.36 1.89 14.86; O98 7.13 2.91 16.07; H99 5.62 4.28 14.98; Si102 5.77 3.20 17.26; H103 4.38 3.36 17.84; H104 5.96 1.80 17.75; H105 6.51 4.26 17.99; C106 3.88 3.23 15.09; N107 4.91 4.11 15.69; C108 4.32 5.41 16.09; H109 3.14 3.02 15.85; H110 3.41 3.73 14.24; H111 4.34 2.30 14.76; H112 3.79 5.85 15.24; H113 5.11 6.08 16.41; H114 3.62 5.23 16.90", "the path's end": "Si74 7.37 1.88 14.84; O98 7.12 2.88 16.08; H99 5.94 5.67 16.46; Si102 6.08 2.79 17.41; H103 4.65 2.56 17.10; H104 6.53 1.49 18.00; H105 6.40 3.79 18.44; C106 4.77 4.82 15.04; N107 5.23 4.95 16.43; C108 4.13 5.34 17.31; H109 4.08 3.97 14.97; H110 4.25 5.72 14.69; H111 5.62 4.63 14.38; H112 3.67 6.28 17.00; H113 4.49 5.44 18.33; H114 3.36 4.56 17.29"}, "notes_on_the_results": {"doubts": ["At saddle 2 none of the step's own bonds is clearly forming or breaking: each is either well beyond a bond's length or little changed by the unstable mode, in which H99 moves most. So it's either a very loose saddle or that of another motion on the way, such as a group's turning. Values that rest on it are this path's, and a better path may lie lower."]}, "run_times": ["search for the step's paths with the learned potential PET-MAD and D3(BJ) (114 atoms): 6,834 s on 16 vCPUs (AMD EPYC).", "first guesses at the step's saddles with the learned potential PET-MAD and D3(BJ) (114 atoms): 479 s on 16 vCPUs (AMD EPYC).", "searches for saddles and their ends with a learned potential, and not DFT, 3 runs (114 atoms): 45 to 356 s each on one shared H100.", "turning groups about their bonds, with no energies: 3 s on 4 vCPUs (AMD EPYC).", "relaxations with a learned potential, and not DFT, 2 runs (104 to 114 atoms): 36 to 40 s each on one shared H100.", "checks of the proposed structures with the learned potential PET-MAD and D3(BJ), 2 runs (114 atoms): 57 to 468 s each on 8 vCPUs (AMD EPYC).", "r²SCAN+rVV10 relaxation in our DFT code, with the learned potential PET-MAD choosing the steps, 12 runs (101 to 114 atoms): 30 to 148 s each on 16 vCPUs (AMD EPYC, Intel Xeon, Intel Xeon 6975P-C).", "r²SCAN+rVV10 single point in our DFT code, with a search for lower electronic states, 25 runs (101 to 114 atoms): 40 to 103 s each on 16 vCPUs (AMD EPYC, Intel Xeon, Intel Xeon 6975P-C).", "r²SCAN+rVV10 relaxation of a molecule in our DFT code, with the learned potential PET-MAD choosing the steps, 4 runs (10 to 13 atoms): 17 to 76 s each on 8 vCPUs (AMD EPYC, Intel Xeon).", "r²SCAN+rVV10 single point of a molecule in our DFT code, with a search for lower electronic states, 4 runs (10 to 13 atoms): 19 to 111 s each on 8 vCPUs (AMD EPYC, Intel Xeon).", "r²SCAN+rVV10 search for saddles and their ends in our DFT code, with the learned potential PET-MAD choosing the steps, 4 runs (114 atoms): 172 to 6,299 s each on 16 vCPUs (AMD EPYC, Intel Xeon).", "search for the lowest product with the learned potential PET-MAD and D3(BJ) (114 atoms): 535 s on 16 vCPUs (Intel Xeon).", "rev-vdW-DF2 single point in our DFT code, with a search for lower electronic states, 2 runs (101 to 104 atoms): 30 to 33 s each on 16 vCPUs (AMD EPYC).", "RPBE single point in our DFT code, with a search for lower electronic states, 2 runs (101 to 104 atoms): 18 to 22 s each on 16 vCPUs (AMD EPYC).", "HSE06-D3(BJ) single point in our DFT code, with a search for lower electronic states (104 atoms): 173 s on 16 vCPUs (AMD EPYC).", "ωB97M-V single point in our DFT code, with a search for lower electronic states (104 atoms): 384 s on 16 vCPUs (AMD EPYC).", "rev-vdW-DF2 single point of a molecule in our DFT code, with a search for lower electronic states, 3 runs (10 to 13 atoms): 39 to 45 s each on 8 vCPUs (AMD EPYC, Intel Xeon).", "RPBE single point of a molecule in our DFT code, with a search for lower electronic states, 3 runs (10 to 13 atoms): 11 to 36 s each on 8 vCPUs (AMD EPYC 9755, Intel Xeon).", "HSE06-D3(BJ) single point of a molecule in our DFT code, with a search for lower electronic states, 3 runs (10 to 13 atoms): 48 to 79 s each on 8 vCPUs (AMD EPYC, Intel Xeon).", "ωB97M-V single point of a molecule in our DFT code, with a search for lower electronic states, 3 runs (10 to 13 atoms): 71 to 159 s each on 8 vCPUs (AMD EPYC, Intel Xeon).", "HSE06-D3(BJ) single point in our DFT code, with a search for lower electronic states (101 atoms): 15 s on one H200.", "ωB97M-V single point in our DFT code, with a search for lower electronic states (101 atoms): 30 s on one H200.", "rev-vdW-DF2 single points on 5 structures in our DFT code, with a search for lower electronic states (114 atoms): 309 s on 16 vCPUs (Intel Xeon).", "RPBE single points on 5 structures in our DFT code, with a search for lower electronic states (114 atoms): 102 s on 16 vCPUs (AMD EPYC).", "HSE06-D3(BJ) single points on 5 structures in our DFT code, with a search for lower electronic states (114 atoms): 89 s on one H100.", "ωB97M-V single points on 5 structures in our DFT code, with a search for lower electronic states (114 atoms): 134 s on one H100.", "r²SCAN+rVV10 force constants by finite differences in our DFT code, 14 runs (101 to 114 atoms): 187 to 2,056 s each on 16 vCPUs (AMD EPYC, Intel Xeon).", "r²SCAN+rVV10 force constants by finite differences in our DFT code, 3 runs (10 to 13 atoms): 322 to 1,092 s each on 8 vCPUs (AMD EPYC 9755, Intel Xeon).", "search for paths from the adsorbed complex with the learned potential PET-MAD and D3(BJ) (114 atoms): 1,997 s on 8 vCPUs (AMD EPYC).", "r²SCAN+rVV10 search for a saddle in our DFT code, with the learned potential PET-MAD choosing the steps, 2 runs (114 atoms): 113 to 136 s each on 16 vCPUs (AMD EPYC).", "rev-vdW-DF2 single points on 7 structures in our DFT code, with a search for lower electronic states (114 atoms): 855 s on 16 vCPUs (AMD EPYC).", "RPBE single points on 7 structures in our DFT code, with a search for lower electronic states (114 atoms): 379 s on 16 vCPUs (AMD EPYC).", "HSE06-D3(BJ) single points on 7 structures in our DFT code, with a search for lower electronic states (114 atoms): 89 s on one H100.", "ωB97M-V single points on 7 structures in our DFT code, with a search for lower electronic states (114 atoms): 173 s on one H100.", "single points of a molecule or a capped cluster in HSE06-D3(BJ), ωB97M-V, r²SCAN+rVV10, in a triple-zeta basis, in our DFT code, 10 runs (6 to 19 atoms): 6 to 30 s each on 8 vCPUs (AMD EPYC, AMD EPYC 9755, Intel Xeon).", "CCSD(T) of a molecule or a capped cluster in a triple-zeta basis, with MP2 in a quadruple-zeta one, in our DFT code, 4 runs (6 to 13 atoms): 7 to 36 s each on 8 vCPUs (AMD EPYC, AMD EPYC 9755).", "CCSD(T) of a molecule or a capped cluster in a triple-zeta basis, with MP2 in a quadruple-zeta one, in our DFT code, 6 runs (19 atoms): 46 to 119 s each on 16 vCPUs (AMD EPYC, Intel Xeon 6975P-C)."]}